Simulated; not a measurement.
{"formula": "Nb12WSn3", "space_group": "Pmmm", "property": "electric field gradients and quadrupole couplings", "method": {"name": "r²SCAN", "program": "dft", "known_error": "In our tests on 74 crystals, 83 quadrupole couplings of various elements lay typically 10% from the measured ones, and within 25% four times in five, though small ones can be far off."}, "notes": ["The gradients are for atoms at rest. Vzz is the tensor's principal value of largest size. A coupling is the size of eQVzz/h, for the isotope's tabulated quadrupole moment Q (Stone, IAEA, INDC(NDS)-0833, 2021). A site's number counts its element's sites in the structure's order.", "Spin–orbit coupling is left out, which can move the gradients at and beside W and Sn. In our tests it moved some heavy elements' by next to nothing, and Bi's in Bi₂Se₃ by over half.", "We haven't compared a gradient at W with measurement, so the known error doesn't cover it."], "caution": "Some of these results are doubtful; see the notes after them.", "values": {"sites": {"Nb1": {"Vzz_1e21_V_per_m2": -9.35, "asymmetry": 0.53, "Vzz_axis": "along b", "isotope": "93Nb", "quadrupole_coupling_size_MHz": 72.4, "highest_NQR_line_MHz": 11.8}, "Nb2": {"Vzz_1e21_V_per_m2": 7.98, "asymmetry": 0.24, "Vzz_axis": "along a (towards a neighbouring Nb)", "isotope": "93Nb", "quadrupole_coupling_size_MHz": 61.7, "highest_NQR_line_MHz": 10.2}, "Nb3": {"Vzz_1e21_V_per_m2": 13.5, "asymmetry": 0.84, "Vzz_axis": "along c (towards a neighbouring Nb)", "isotope": "93Nb", "quadrupole_coupling_size_MHz": 105, "highest_NQR_line_MHz": 16.4}, "Nb4": {"Vzz_1e21_V_per_m2": 2.12, "asymmetry": 0.77, "Vzz_axis": "along c (towards a neighbouring Nb)", "isotope": "93Nb", "quadrupole_coupling_size_MHz": 16.4, "highest_NQR_line_MHz": 2.6}, "Nb5": {"Vzz_1e21_V_per_m2": 7.94, "asymmetry": 0.63, "Vzz_axis": "along b (towards a neighbouring Nb)", "isotope": "93Nb", "quadrupole_coupling_size_MHz": 61.4, "highest_NQR_line_MHz": 9.9}, "W": {"Vzz_1e21_V_per_m2": -4.74, "asymmetry": 0.0}, "Sn1": {"Vzz_1e21_V_per_m2": 1.77, "asymmetry": 0.68}, "Sn2": {"Vzz_1e21_V_per_m2": 0.35, "asymmetry": 0.03}}}, "structure": {"cell": {"a": 5.275, "b": 5.286, "c": 10.546}, "sites": [["Nb", "2i", 0.2589, 0, 0], ["Nb", "2j", 0.2491, 0, 0.5], ["Nb", "2r", 0, 0.5, 0.1176], ["Nb", "2r", 0, 0.5, 0.3718], ["Nb", "4v", 0.5, 0.2578, 0.2431], ["W", "1f", 0.5, 0.5, 0], ["Sn", "1h", 0.5, 0.5, 0.5], ["Sn", "2q", 0, 0, 0.2499]], "relaxed_in": "r²SCAN", "starting_structure": "a calculated one from the Alexandria database"}, "ground_state": {"method": "r²SCAN", "program": "dft", "energy_above_hull_meV_per_atom": 0, "magnetic_order": "none"}, "notes_on_the_results": {"notes": ["By Löwdin's projections, Nb1's d orbitals hold 4.34 electrons, and dxy + dx²−y² − (dxz + dyz)/2 − dz² is +0.04, with z along the axis of Vzz; Nb2's d orbitals hold 4.40 electrons, and dxy + dx²−y² − (dxz + dyz)/2 − dz² is −0.08, with z along the axis of Vzz; Nb3's d orbitals hold 4.38 electrons, and dxy + dx²−y² − (dxz + dyz)/2 − dz² is −0.17, with z along the axis of Vzz. These counts move charge from anions to cations, so they compare only between sites with like neighbours, and to about 0.03 electron. A positive imbalance makes Vzz more positive, but uneven p orbitals, which aren't counted, often outweigh it.", "At W, Sn1 and Sn2, a coarser mesh of k-points may change the gradient by up to a quarter, or by 0.04 × 10²¹ V/m² where it is small.", "Where the asymmetry is near 1, Vzz's sign and axis say little."]}, "run_times": {"this_property": ["r²SCAN single point with electric field gradients, 2 runs (16 atoms): 22 s (294 k-points) and 23 s (648 k-points) on 16 vCPUs.", "r²SCAN single point (16 atoms, 294 k-points): 26 s on 16 vCPUs (Intel Xeon).", "Together these used 19 vCPU-minutes."]}}